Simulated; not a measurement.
{"material": "P6/mmm HfB₂(11-20) on I4/mmm HfH₂(101)", "family": "joints between two conductors", "design": {"substrate": "HfH2", "film": "HfB2", "fit": 1}, "method": "One abrupt interface between two stoichiometric slabs in vacuum, at 0 K, with the film strained to the substrate. Each crystal was relaxed beforehand in r²SCAN+rVV10 in VASP. The learned potential PET-MAD ranked its faces and endings, and with D3 chose the arrangement, and but for a ferromagnet set the film's thinning and inner displacements and each slab's far face, which DFT holds as they are. r²SCAN+rVV10 in our DFT code (PAW, 480 eV, dipole correction) relaxed up to 6 Å on each side of the interface, and the same atoms of each slab alone, for up to three pairs of endings. The values are those of the pair with the highest work of separation less what its two cuts cost in the potential.", "check_against_measurements": {"summary": "The works were compared with published values for 30 pairs. The 6 pairs of solid elements, whose values rest on estimated surface energies, were 0.27 J/m² off (root mean square), but the 24 of a metal on a carbide, nitride or boride, mostly measured as liquid drops and then raised by 28% (the median by which the solid metals' calculated surface energies exceed their liquids' measured surface tensions), were 1.3 J/m² too high on average, and their differences hardly beat predicting none (1.15 against 1.26 J/m²). The work functions of 41 faces, nearly all of elements, were 0.31 eV off, and 0.11 eV too low on average. Works between other compounds, and the distance, are unchecked. About a fifth of the library was added after this comparison: most of its magnets, ordered alloys and semimetals, every crystal of over 24 atoms, and those with Pr, Nd or a noble gas.", "properties": {"work of separation": {"bar": "missed, with an error in a change of 1.18 J/m², against a bar of 0.45 and 1.44 for predicting no change", "least_change_taken_as_resolved": "1.45 J/m²"}, "contact potential": {"bar": "missed, with an error in a change of 0.41 eV, against a bar of 0.30 and 0.82 for predicting no change", "least_change_taken_as_resolved": "0.45 eV"}}}, "warnings": ["Nothing tests whether the two crystals would react, or whether this interface could be grown. Other faces, endings or oxygen contents can give very different values."], "substrate": {"formula": "HfH2", "space_group": "I4/mmm", "lattice_lengths_A": [3.45, 3.45, 4.309], "face": "(101)", "cells_in_the_ending": 1, "outer_planes_before_relaxing": "H, Hf at 0.7 Å, H at 1.3 Å, H at 2.7 Å", "bare_work_function_eV": 3.79}, "film": {"formula": "HfB2", "space_group": "P6/mmm", "lattice_lengths_A": [3.133, 3.133, 3.475], "face": "(11-20)", "cells_in_the_ending": 1, "outer_planes_before_relaxing": "HfB₂, HfB₂ at 1.6 Å", "bare_work_function_eV": 4.58}, "fit": "1 cell of HfB₂(11-20) on 2 of HfH₂(101), with [0001] along [010], in 19.0 Å² and 48 atoms; the film is strained by +1.7% and −0.7% in the plane and +0.3% along its normal", "values": {"work_of_separation_J_per_m2": 4.33, "shortest_distance_across_A": 1.99, "contact_potential_eV": 0.79}, "standard_errors": {}, "definitions": {"work_of_separation_J_per_m2": "The energy to part the interface into two relaxed slabs, with the film still strained.", "shortest_distance_across_A": "The shortest distance between an atom of the substrate and one of the film.", "contact_potential_eV": "The film's work function less the substrate's, on the bare faces that join."}, "search": ["the learned potential PET-MAD, with D3's dispersion, relaxed 32 placings, and has a work of separation of 4.41 J/m² for this one", "HfH₂ ends, before relaxing and in one cell of its face, in H, Hf at 0.7 Å, H at 1.3 Å, H at 2.7 Å", "HfB₂ ends, before relaxing and in one cell of its face, in HfB₂, HfB₂ at 1.6 Å"], "other_endings": [], "bonding": "shortest distance across 1.99 Å (Hf–H, the film's atom first); contacts within 1.17 times their covalent radii and 0.7 Å of both atoms' shortest: Hf–H 5.3 per nm² at 1.99 Å, B–Hf 26.3 per nm² at 2.54–2.81 Å, Hf–Hf 5.3 per nm² at 3.23 Å", "structure": {"cell_A": [[1.828, 2.926, 0.0], [-4.681, 2.926, 0.0], [0.0, 0.0, 35.84]], "symbols": "H Hf H H Hf H H Hf H H Hf H H Hf H H Hf H H Hf H H Hf H Hf B B Hf B B Hf B B Hf B B Hf B B Hf B B Hf B B Hf B B", "substrate_atoms": 24, "positions_from_the_learned_potential_A": [[-3.69, 4.34, 6.84], [-0.61, 2.41, 7.65], [-2.26, 3.44, 8.33], [-0.84, 2.56, 9.67], [-2.47, 3.57, 10.4], [0.59, 1.66, 11.07], [-2.64, 3.68, 12.44], [0.39, 1.79, 13.06], [-1.21, 2.79, 13.85], [0.26, 1.87, 15.06], [-2.82, 5.83, 15.69], [-2.97, 3.89, 16.27], [-2.27, 1.42, 6.84], [-2.04, 5.34, 7.65], [1.0, 3.44, 8.33], [-2.27, 5.48, 9.67], [0.78, 3.57, 10.4], [-0.84, 4.59, 11.07], [0.6, 3.69, 12.42], [-1.0, 4.69, 13.14], [-2.64, 5.72, 13.71], [-1.24, 4.84, 15.13], [-1.23, 2.8, 16.39], [0.23, 3.92, 15.51], [-1.18, 2.77, 29.0], [-1.86, 5.23, 28.93], [1.32, 3.24, 28.93], [-3.52, 4.23, 27.43], [0.51, 3.75, 27.42], [-1.05, 4.72, 27.42], [-1.18, 2.77, 25.86], [-1.83, 5.21, 25.84], [1.29, 3.26, 25.84], [-3.52, 4.23, 24.28], [0.51, 3.75, 24.28], [-1.05, 4.72, 24.28], [-1.18, 2.77, 22.72], [-1.83, 5.21, 22.73], [1.29, 3.26, 22.72], [-3.52, 4.23, 21.18], [0.51, 3.75, 21.17], [-1.05, 4.72, 21.17], [-1.18, 2.77, 19.58], [-1.82, 5.21, 19.6], [1.29, 3.26, 19.61], [-3.54, 4.24, 18.13], [0.52, 3.74, 17.99], [-1.05, 4.72, 18.02]], "relaxed_positions_A": [[-3.69, 4.34, 6.84], [-0.61, 2.41, 7.65], [-2.26, 3.44, 8.33], [-0.84, 2.56, 9.67], [-2.47, 3.57, 10.4], [0.59, 1.66, 11.07], [-2.66, 3.69, 12.44], [0.36, 1.81, 13.09], [-1.22, 2.8, 13.86], [0.23, 1.89, 15.1], [-2.83, 5.83, 15.73], [-2.99, 3.9, 16.28], [-2.27, 1.42, 6.84], [-2.04, 5.34, 7.65], [1.0, 3.44, 8.33], [-2.27, 5.48, 9.67], [0.78, 3.57, 10.4], [-0.84, 4.59, 11.07], [0.59, 3.7, 12.43], [-1.02, 4.71, 13.15], [-2.64, 5.72, 13.71], [-1.2, 4.81, 15.18], [-1.26, 2.82, 16.39], [0.26, 3.9, 15.72], [-1.19, 2.77, 29.07], [-1.87, 5.23, 28.99], [1.32, 3.24, 28.99], [-3.53, 4.24, 27.49], [0.5, 3.75, 27.48], [-1.06, 4.72, 27.49], [-1.19, 2.78, 25.92], [-1.83, 5.21, 25.9], [1.28, 3.27, 25.9], [-3.53, 4.24, 24.35], [0.5, 3.75, 24.35], [-1.06, 4.73, 24.35], [-1.19, 2.78, 22.78], [-1.83, 5.21, 22.78], [1.28, 3.27, 22.78], [-3.53, 4.24, 21.23], [0.5, 3.75, 21.22], [-1.06, 4.73, 21.22], [-1.19, 2.78, 19.61], [-1.83, 5.21, 19.64], [1.28, 3.27, 19.66], [-3.55, 4.25, 18.16], [0.52, 3.74, 18.05], [-1.04, 4.72, 18.07]], "largest_force_eV_per_A": 0.052}, "run_times": ["structure search with the learned potential PET-MAD and D3 (48 atoms): 83 s on 16 vCPUs (AMD EPYC).", "r²SCAN+rVV10 relaxation of a slab in our DFT code, 3 runs (24 to 48 atoms): 37 to 82 s each on 16 vCPUs (AMD EPYC, Intel Xeon).", "r²SCAN+rVV10 single point of a slab in our DFT code, 3 runs (24 to 48 atoms): 17 to 159 s each on 16 vCPUs (AMD EPYC, Intel Xeon)."]}